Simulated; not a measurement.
{"property": "how strain changes a hop's barrier", "host": "wurtzite AlN", "formula": "AlN", "defect": "an interstitial Si", "symbol": "Si_i", "method": "Plane-wave PAW DFT, in a supercell of 160 sites with one k-point away from Γ, Gaussian smearing of 0.01 eV and no symmetry, at 0 K and without vibrations, dispersion or spin–orbit coupling. The starts are the lowest form and the highest saddle of the lowest path for long-range travel that a search with elastic bands had found in r²SCAN, without strain and with an older build. r²SCAN relaxed the atoms to 0.005 eV/Å without strain, and to 0.01 at each strain of the series. The saddle, to twice those forces, came from a minimum-mode search that tested its curvature and order once but not its ends, and was mostly followed by relaxations across that mode and our own Newton steps along it. HSE06 and PBEsol each moved the atoms again, without strain. Each method has its own lattice and elastic constants, and its cutoff's middle is 570 eV in r²SCAN, 510 eV in HSE06 and 510 eV in PBEsol. Each relaxed cell was searched for lower electronic states. A strained one starts from the unstrained structure and magnetic order, so another form may come lower under strain. Dipoles come from the stress less the perfect supercell's, averaged over the defect's own symmetry. Charged formation energies have Kumagai and Oba's correction, with r²SCAN's static permittivity and its slope in the strain. Their dipoles take the band edge's own slope, in place of the program's estimated offset. A barrier is a plain difference of energies.", "known_error": "This kind missed its check against measurements. The main methods missed five measured migration volumes, all small, by 93% of their mean size on average. Only one was in a host with a gap, germanium, where r²SCAN has the right sign but over twice the size. No saddle's anisotropy was checked. A migration volume can depend on the supercell's size, mostly in oxides and Ge. In r²SCAN a larger supercell changed 13 of 77 migration volumes by over 10% and 0.5 Å³, with a median of 19% among those. Ten of them were among the 32 in oxides, and two among the five in Ge.", "definitions": "Strain and stress are positive in tension. The conventional cell's a lies along x and its b in the plane of x and y, and tensors are listed as xx, yy, zz, yz, xz and xy. The elastic dipole is minus the formation energy's slope in the strain, with the atoms' chemical potentials fixed. The relaxation volume is that energy's slope in the pressure, where 1 Å³ is 6.24 meV/GPa. It's the crystal's change of volume at a fixed number of sites. An atom's listed neighbours are only its nearest, and may leave out bonds that are over about a tenth longer. A charged defect's values depend on where its electrons go, and have the Fermi level tied to the valence band's top unless they name the conduction band. Where a strain splits either edge, dipoles and slopes take its mean. The barrier is the saddle's energy over the lowest form's, which needn't lie beside it, and leaves out the defect's formation. The migration dipole is the saddle's less the mean over the lowest form's orientations, and a positive migration volume means that pressure raises the barrier. Under biaxial strain the crystal is a film on the named plane with a free face, and under uniaxial stress a bar along the named direction with free sides, both by linear elasticity. Slopes are for the printed orientation under each equivalent plane or direction. The series takes at each sign the one that lowers the energy most, as if the defect could turn, and does so for the form and the saddle separately, so it gives the easiest copy of this hop, which needn't be enough for long-range travel. The barrier's slopes hold only while a strain splits the lowest form's orientations by less than kT.", "notes": ["In its lowest form the added Si has taken a site of Al, and the lattice nearby has made room for the Al that it ousted.", "In the search its energy depended noticeably on the supercell's size.", "Another path's top lay within 0.15 eV of this saddle, and could come lower under strain.", "This charge needn't be the stable one at a given Fermi level.", "Without strain, one such path runs only within one plane, or any equivalent one, and the search found none as low that spreads further.", "In r²SCAN the correction for the charge's images gives +4 Å³ of the relaxation volume of the lowest form, which is less sure for that."], "host_crystal": {"space_group": "P6_3mc", "a_b_c_Å": {"r²SCAN": [3.107, 3.107, 4.979], "HSE06": [3.105, 3.105, 4.968], "PBEsol": [3.113, 3.113, 4.982]}, "volume_per_atom_Å3": {"r²SCAN": 10.41, "HSE06": 10.37, "PBEsol": 10.45}, "bulk_modulus_GPa": {"r²SCAN": 210, "HSE06": 212, "PBEsol": 200}, "elastic_constants_in_r²SCAN_GPa": {"C11": 407, "C12": 137, "C13": 105, "C33": 383, "C44": 123, "C66": 135}, "band_gap_eV": {"r²SCAN": 4.91, "HSE06": 5.62, "PBEsol": 4.11}, "gap_under_pressure_meV_per_GPa": {"r²SCAN": 42.1, "HSE06": 43.7, "PBEsol": 41.2}}, "lowest_form": {"charge": 4, "net_spin_μB": 0, "structure_in_r²SCAN": {"point_group_within_0.1_Å": "1", "in_words": "One Si has 4 N at 1.76 to 1.78 Å, and lies on a site of Al, which in the perfect crystal has 4 neighbours at a mean 1.89 Å. One Al lies between the sites, with 1 N at 1.82 Å, 4 N at 2.00 to 2.16 Å and 5 Al at 2.39 to 2.50 Å. One Al lies between the sites, with 4 N at 1.81 to 2.01 Å and 4 Al at 2.45 to 2.62 Å. A site of Al, which in the perfect crystal has 4 neighbours at a mean 1.89 Å, is empty, with 2 N at 1.84 to 1.85 Å and 2 N at 2.00 to 2.08 Å from its middle.", "nearest_atoms_Å": ["Al 1.42 1.28 0.89", "Al -0.04 0.42 -0.88", "Si -1.47 -2.21 -0.01", "N -2.92 -3.05 -0.56", "N 0.01 -3.00 -0.57", "N -1.45 -2.16 1.77", "N -1.55 -0.56 -0.68", "N 0.17 0.55 2.00", "N 0.18 2.25 -0.57", "N 1.66 -0.29 -0.57", "N 1.61 3.06 1.78", "N 0.06 0.49 -2.89", "N 3.07 0.55 1.78", "Al 3.40 0.46 -0.17", "Al 1.70 3.40 -0.18", "Al 1.64 -0.50 2.64", "Al -0.02 2.35 2.64", "Al -1.61 -0.50 -2.66", "Al 1.74 -0.42 -2.59", "Al 0.11 2.40 -2.58"]}, "Bader_charges_and_volumes_in_r²SCAN": "Si +3.17 e and 3.3 Å³; Al +2.49 e and 3.4 Å³; Al +2.50 e and 3.6 Å³; the perfect host's Al +2.50 e and 3.7 Å³; the perfect host's N -2.50 e and 17.1 Å³", "elastic_dipole_eV": {"r²SCAN": [-1.8, -1.8, 30.5, -0.6, -1.7, 1.1], "HSE06": [-2.8, -2.7, 28.7, -0.6, -1.6, 1.1], "PBEsol": [-1.6, -1.5, 29.7, -0.5, -1.5, 1.1]}, "relaxation_volume_Å3": {"r²SCAN": 7.9, "HSE06": 6.9, "PBEsol": 8.2}, "relaxation_volume_with_the_Fermi_level_at_the_conduction_band_Å3": {"r²SCAN": 34.9, "HSE06": 34.9, "PBEsol": 34.6}}, "saddle": {"charge": 4, "net_spin_μB": 0, "structure_in_r²SCAN": {"point_group_within_0.1_Å": "1", "in_words": "One Si lies between the sites, with 3 N at 1.68 to 1.75 Å, 1 N at 1.98 Å and 1 Al at 2.15 Å. One Al lies between the sites, with 3 N at 1.81 to 1.90 Å, 1 N at 2.08 Å and 2 Al at 2.56 to 2.58 Å. One Al lies between the sites, with 3 N at 1.81 to 1.90 Å, 1 N at 2.08 Å and 2 Al at 2.57 to 2.59 Å. A site of Al, which in the perfect crystal has 4 neighbours at a mean 1.89 Å, is empty, with 4 N at 1.85 to 2.02 Å from its middle. A site of Al, which in the perfect crystal has 4 neighbours at a mean 1.89 Å, is empty, with 4 N at 1.87 to 2.02 Å from its middle. In all, the count of empty sites is 2, and that of guests and atoms off their own sites 4. The host's other largest moves are Al by 0.66 Å and N by 0.45 Å.", "nearest_atoms_Å": ["Al -1.68 -0.34 -1.30", "Al 1.58 -0.33 -1.29", "Al 0.27 0.92 2.74", "Si -0.10 0.34 0.71", "N -1.43 -0.21 1.58", "N -0.05 0.58 -0.96", "N -0.03 0.63 4.41", "N 1.32 -0.18 1.58", "N 3.11 0.63 -1.12", "N -1.59 -2.14 -1.13", "N -3.19 0.63 -1.13", "N 1.50 -2.13 -1.12", "N -0.03 2.20 1.38", "N -1.63 -0.32 -3.38", "N 1.54 -0.32 -3.38", "Al -3.28 0.67 -3.03", "Al 3.20 0.67 -3.03", "Al -1.61 -2.25 -3.04", "Al 1.52 -2.25 -3.03", "Al -0.04 0.64 -3.58"]}, "Bader_charges_and_volumes_in_r²SCAN": "Si +3.10 e and 3.4 Å³; Al +2.50 e and 3.7 Å³; Al +2.50 e and 3.7 Å³", "elastic_dipole_eV": {"r²SCAN": [5.3, 6.1, 46.7, -0.3, -0.8, 0.0], "HSE06": [4.4, 5.0, 45.1, -0.5, -0.9, -0.1], "PBEsol": [5.3, 5.8, 44.0, -0.7, -0.8, -0.1]}, "relaxation_volume_Å3": {"r²SCAN": 16.1, "HSE06": 15.1, "PBEsol": 16.1}, "relaxation_volume_with_the_Fermi_level_at_the_conduction_band_Å3": {"r²SCAN": 43.1, "HSE06": 43.0, "PBEsol": 42.5}}, "hop": {"largest_moves_between_its_ends": "Al by (-1.3, -0.5, -0.6) Å and Si by (0.1, -1.3, -0.3) Å", "barrier_eV": {"r²SCAN": 2.88, "HSE06": 2.93, "PBEsol": 2.81}, "migration_dipole_eV": {"r²SCAN": [7.1, 7.9, 16.3, -0.3, -0.8, 0.0], "HSE06": [7.1, 7.8, 16.4, -0.5, -0.9, -0.1], "PBEsol": [6.9, 7.3, 14.4, -0.7, -0.8, -0.1]}, "migration_volume_Å3": {"r²SCAN": 8.2, "HSE06": 8.2, "PBEsol": 7.9}, "slopes_of_the_barrier": {"meV_per_%_of_biaxial_strain": {"(0 0 1)": {"r²SCAN": -60, "HSE06": -55, "PBEsol": -55}}, "meV_per_%_of_strain_under_uniaxial_stress": {"[1 0 0]": {"r²SCAN": -16, "HSE06": -15, "PBEsol": -16}, "[1 1 0], [0 1 0]": {"r²SCAN": -24, "HSE06": -22, "PBEsol": -21}}}, "classical_rates_with_an_assumed_prefactor_of_1e13_per_s": {"at_400_°C": {"log10_of_hops_per_s": {"r²SCAN": -8.5, "HSE06": -8.9, "PBEsol": -8.1}, "factor_at_1_GPa_of_pressure": {"r²SCAN": 0.41, "HSE06": 0.41, "PBEsol": 0.43}, "range_of_the_methods_in_decades": 0.9}, "at_1000_°C": {"log10_of_hops_per_s": {"r²SCAN": 1.6, "HSE06": 1.4, "PBEsol": 1.9}, "factor_at_1_GPa_of_pressure": {"r²SCAN": 0.63, "HSE06": 0.63, "PBEsol": 0.64}, "range_of_the_methods_in_decades": 0.5}}}, "agreement_of_the_methods": "Each of the defect's volumes and slopes has 3 methods. Of the 8 that aren't close to zero, they agree on every sign, and their range is a median 6% of the largest size.", "series_in_r²SCAN": {"hydrostatic_pressure": {"volume_change_%": [-1.5, 0.0, 1.5], "pressure_GPa": [3.24, 0.0, -3.05], "lowest_form": {"mean_distance_from_Si_to_its_4_nearest_N_Å": [1.764, 1.772, 1.779]}, "saddle": {"mean_distance_from_Si_to_its_3_nearest_N_Å": [1.7, 1.704, 1.707]}, "barrier_eV": [3.039, 2.878, 2.715]}, "biaxial_strain_on_(0 0 1)": {"strain_%": [-2.0, -1.0, 0.0, 1.0, 2.0], "stress_GPa": [-10.58, -5.08, 0.0, 4.68, 8.97], "volume_change_per_unit_strain": 1.45, "lowest_form": {"mean_distance_from_Si_to_its_4_nearest_N_Å": [1.757, 1.765, 1.772, 1.779, 1.786]}, "saddle": {"mean_distance_from_Si_to_its_3_nearest_N_Å": [1.695, 1.7, 1.704, 1.707, 1.71]}, "barrier_eV": [2.983, 2.934, 2.878, 2.814, 2.742]}, "uniaxial_stress_along_[1 0 0]_unless_another_is_named": {"strain_%": [-1.0, 0.0, 1.0], "stress_GPa": [-3.56, 0.0, 3.39], "volume_change_per_unit_strain": 0.52, "lowest_form": {"direction": ["[0 1 0]", null, "[1 1 0]"], "mean_distance_from_Si_to_its_4_nearest_N_Å": [1.769, 1.772, 1.774]}, "saddle": {"direction": ["[1 0 0]", null, "[0 1 0]"], "mean_distance_from_Si_to_its_3_nearest_N_Å": [1.701, 1.704, 1.705]}, "barrier_eV": [2.907, 2.878, 2.863]}}, "run_times": ["r²SCAN relaxation and search for lower states of the perfect supercell, in the DFT code (160 atoms): 79 s on 8 vCPUs (AMD EPYC).", "r²SCAN relaxation and search for lower states, in the DFT code (161 atoms): 94 s on 8 vCPUs (AMD EPYC).", "r²SCAN relaxations and searches for lower states under strain of the perfect supercell, in the DFT code, 5 runs (160 atoms): 119 to 241 s each on 8 vCPUs (AMD EPYC).", "r²SCAN relaxations and searches for lower states under strain, in the DFT code (161 atoms): 946 s on 8 vCPUs (Intel Xeon).", "r²SCAN saddle search and search for lower states, in the DFT code (161 atoms): 685 s on 8 vCPUs (Intel Xeon).", "r²SCAN saddle searches and searches for lower states under strain, in the DFT code (161 atoms): 1,653 s on 8 vCPUs (Intel Xeon).", "HSE06 relaxation and search for lower states of the perfect supercell, in the DFT code (160 atoms): 27 s on one H200.", "HSE06 relaxation and search for lower states, in the DFT code (161 atoms): 22 s on one H200.", "HSE06 saddle search and search for lower states, in the DFT code (161 atoms): 21 s on one H200.", "PBEsol relaxation and search for lower states of the perfect supercell, in the DFT code (160 atoms): 36 s on 8 vCPUs (AMD EPYC).", "PBEsol relaxation and search for lower states, in the DFT code (161 atoms): 73 s on 8 vCPUs (AMD EPYC).", "PBEsol saddle search and search for lower states, in the DFT code (161 atoms): 276 s on 8 vCPUs (Intel Xeon)."]}